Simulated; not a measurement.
{"formula": "Hf2VCo3", "space_group": "R-3m", "property": "relaxed structure and formation energy", "method": {"name": "r²SCAN", "program": "dft", "known_error": "On alloys and other crystals with few anions or none in our tests, it missed measured formation enthalpies by 0.05 eV per atom and volumes by 1.5% on average. Its competing phases and elements may have used one too. Put on one zero, their energies agreed within 0.13 meV per atom in nine of ten, but about one magnetic run in fifty ended in another state."}, "notes": ["A learned potential took the relaxation's first steps, and DFT finished it. No distortion of lower symmetry was looked for, except any that an order of spins or orbitals brings, so the crystal may be unstable against one.", "The values with spin–orbit coupling rest on a further run, with no atom moved. All the others leave it out.", "The hull is built from a list of measured and predicted phases of these elements, in the same method. Most of those were relaxed by a learned potential and then loosely by DFT, which in a few left the potential's cell as it was.", "In our tests the cohesive energies of 22 transition metals missed by 0.4 eV per atom on average, and a compound carries its elements' errors in proportion.", "The states at the Fermi level are averaged over about 0.1 eV.", "The formation energy is relative to hcp Hf, bcc V and ferromagnetic fcc Co (lower in r²SCAN than its usual form).", "Our list of phases has no other structure of this formula, so none was compared.", "r²SCAN puts the magnetic metals Cr, Fe and Co too low in energy beside many of their compounds, so one that has been made can seem unstable, most of all where that element is among its competing phases. In our tests, the formation energies of CoSb, Co₂P, Zr₂Co, HfCo₂, FeGe, FeSi and Cr₃Si lay about 0.1 to 0.2 eV per atom above measured ones, but those of Pt's alloys with Cr or Fe (CrPt₃, FePt, FePt₃ and Fe₃Pt) lay about as far below."], "values": {"formation_energy_eV_per_atom": -0.262, "energy_above_hull_meV_per_atom": 65, "cohesive_energy_eV_per_atom": 5.52, "band_gap_eV": 0.0, "states_at_fermi_level_per_eV_per_atom": 0.85, "unenhanced_sommerfeld_coefficient_mJ_per_K2_per_mol_of_atoms": 2.01, "density_g_per_cm3": 11.72, "volume_Å3_per_atom": 13.81, "magnetic_order": "none", "formation_energy_with_spin_orbit_eV_per_atom": -0.268, "band_gap_with_spin_orbit_eV": 0.0, "states_at_fermi_level_with_spin_orbit_per_eV_per_atom": 0.86, "dimensions_of_bonding": 3, "is_polar": false, "nearest_neighbours_Å": {"V–Co": 2.38, "Hf–Co": 2.75}, "neighbours": {"Hf": "9 Co (3 at 2.75 and 6 at 2.90 Å), 4 Hf (1 at 2.90 and 3 at 3.03 Å) and 3 V at 2.94 Å", "V": "6 Co at 2.38 Å and 6 Hf at 2.94 Å [icosahedron]", "Co": "2 V at 2.38 Å, 4 Co at 2.51 Å and 6 Hf (2 at 2.75 and 4 at 2.90 Å) [icosahedron]"}, "lowest_mixture_of_other_formulas": [{"formula": "HfCo", "space_group": "Pm-3m", "share_of_atoms": 0.667, "formation_energy_eV_per_atom": -0.412, "structure_is_from": "the Materials Project"}, {"formula": "VCo", "space_group": "Pm-3m", "share_of_atoms": 0.333, "formation_energy_eV_per_atom": -0.155, "structure_is_from": "the Materials Project"}], "energy_above_that_mixture_meV_per_atom": 65}, "structure": {"cell": {"a": 5.03, "c": 11.347}, "sites": [["Hf", "6c", 0, 0, 0.3721], ["V", "3a", 0, 0, 0], ["Co", "9d", 0.5, 0, 0.5]], "relaxed_in": "r²SCAN", "before_relaxation": {"source": "a calculated one, made by putting other elements into a structure from the Materials Project or the Crystallography Open Database and relaxing it with the learned potential PET-OMat", "space_group": "R-3m", "cell": {"a": 5.059, "c": 11.431}, "sites": [["Hf", "6c", 0, 0, 0.372], ["V", "3a", 0, 0, 0], ["Co", "9d", 0.5, 0, 0.5]]}}, "notes_on_the_results": {"notes": ["The relaxed crystal is itself among the listed phases, one from Alexandria.", "No lower state came from starting with parallel or opposed spins."]}, "run_times": {"relaxation_and_ground_state": ["The learned potential PET-OMat, first guess at the structure, which DFT may not use (6 atoms): 11 s on 4 vCPUs (AMD EPYC).", "r²SCAN single point, 8 runs: from 10 s (6 atoms, 8×8×8 k-mesh, light settings) to 66 s (12 atoms, 256 k-points, spin-polarised, light settings) on 4 vCPUs (AMD EPYC), summing to 3.1 min.", "r²SCAN single point, 3 runs (12 atoms, 256 k-points, spin-polarised, light settings): 23 to 45 s each on 16 vCPUs (AMD EPYC), summing to 1.7 min.", "r²SCAN relaxation (6 atoms, 8×8×8 k-mesh, 6 steps): 18 s on 4 vCPUs (AMD EPYC).", "r²SCAN single point with band energies (6 atoms, 8×8×8 k-mesh, bands at 278 k-points): 26 s on 4 vCPUs (AMD EPYC).", "r²SCAN single point with density of states (6 atoms, 6×6×6 k-mesh, 12×12×12 k-mesh for the density of states): 14 s on 4 vCPUs (AMD EPYC).", "r²SCAN+SOC single point with density of states (6 atoms, 6×6×6 k-mesh, 12×12×12 k-mesh for the density of states): 10 s on 16 vCPUs (AMD EPYC).", "Together these used 47 vCPU-minutes."]}}